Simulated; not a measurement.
{"formula": "Tl2ScF5", "space_group": "C2/c", "property": "spin–orbit splittings at the band edges", "method": {"name": "r²SCAN with spin–orbit coupling", "program": "dft", "known_error": "In our tests on 11 semiconductors with no atom heavier than tellurium, r²SCAN's split-off energies were typically 5% under the measured ones (in Carrier and Wei, arXiv:cond-mat/0403409), while its gaps are usually too narrow, and its spin splittings have had only one test against measurement (Sakano et al., arXiv:1205.3005)."}, "notes": ["The bands, and so the gap, were made self-consistent with spin–orbit coupling, with no atom moved.", "The crystal has an inversion, which with time reversal keeps every level twofold, so no band's spins are split.", "Coordinates of k are in the reciprocal axes of the conventional cell.", "The remaining notes are on the crystal's structure and ground state.", "The gap of a halide in r²SCAN is typically 25 to 35% too narrow, by our tests.", "With spin–orbit coupling a gap in r²SCAN is usually too narrow, so it needn't be nearer the real one than the gap without."], "structure": {"cell": {"a": 13.694, "b": 6.258, "c": 7.9, "beta": 122.46}, "sites": [["Tl", "8f", 0.1633, 0.4931, 0.4847], ["Sc", "4a", 0, 0, 0], ["F", "4e", 0, 0.898, 0.25], ["F", "8f", 0.0508, 0.2912, 0.1198], ["F", "8f", 0.1639, 0.1016, 0.6255]], "relaxed_in": "r²SCAN", "starting_structure": "a calculated one from the Alexandria database"}, "values": {"r²SCAN_gap_without_the_coupling_eV": 4.4, "r²SCAN_gap_with_the_coupling_eV": 4.22, "valence_top_at": "Γ", "conduction_bottom_at": "near k = (0, 0.65, 0)", "valence_spin_splitting_meV": 0, "valence_spin_splitting_coefficient_α_eV_Å": 0, "conduction_spin_splitting_meV": 0, "conduction_spin_splitting_coefficient_α_eV_Å": 0}, "ground_state": {"method": "r²SCAN", "program": "dft", "energy_above_hull_meV_per_atom": 0, "magnetic_order": "none"}, "notes_on_the_results": {"notes": ["Without the coupling, neither edge is a threefold level that lies clear of the other bands, so no split-off energy is given."]}, "run_times": {"this_property": ["r²SCAN+SOC single point with band energies (16 atoms, 36 k-points, with a search for the band edges over many further k-points): 19 s on 16 vCPUs (Intel Xeon)."]}}